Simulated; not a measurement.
{"formula": "SrVO3", "space_group": "P-1", "property": "lattice thermal conductivity", "of": {"temperature_K": 300}, "method": {"name": "the phonons' Boltzmann equation with three-phonon, four-phonon and isotope scattering but none by spins, and wave-like tunnelling between branches, on forces from r²SCAN+U", "program": "The DFT code, phono3py 4.13 and FourPhonon 1.3, with our own scripts for the force constants", "known_error": "In our test of r²SCAN near 300 K on 44 crystals that are bonded in three dimensions, it lay typically 13% above single crystals' measured values and 50% above polycrystals', and one in ten was off by a factor of 2. None of those was a metal or a magnet, or held hydrogen."}, "notes": ["The crystal is taken as perfectly ordered, and any mixing of its elements on one kind of site, as in a solid solution, would usually lower the conductivity, and greatly if their masses differ widely.", "The conductivity is a mean over directions, for the perfect lattice as it is at 0 K, whether or not that survives to this temperature.", "The force constants were fitted to the forces in 70 randomly displaced supercells, with Born charges found by perturbation theory with PBEsol+U, on the crystal as relaxed in that, with a U of 2.4 eV on V.", "The forces are those of the antiferromagnetic state that was calculated, at 0 K. Heat that the spins carry is left out, and so is their scattering of phonons. That scattering would lower the lattice's part, above all where the spins are disordered. In our test at 300 K, MnF₂, MnO and MnTe, and NiO and Fe₂O₃ with a U, came out at 0.7 to 1.4 times their measured conductivities, but Cr₂O₃ at 3.4 times.", "The strongest bonds set the cubic forces' share, which says little of a loosely held atom.", "The carriers' medians are weighted by the heat that each mode carries, and that of the free path needn't be the product of the other two. These medians follow whichever modes still carry the heat, so more scattering can raise them.", "Branches are counted from the lowest at each wavevector.", "The phonons' mesh has 891 wavevectors, and a listed mode's share of the heat is that of all its equivalent wavevectors together. The modes nearest Γ also stand for the longer waves that the mesh misses, so their shares, and those of the lowest frequencies, depend on the mesh.", "Tunnelling between branches is in the conductivity, and is left out of the shares of the heat and of the medians.", "An element's sites are numbered in the order in which the structure lists them.", "The heat capacity and the diffusivity too are the vibrations' alone.", "Wavevectors q are in the reciprocal axes of the conventional cell.", "The remaining notes are on the crystal's structure and ground state.", "r²SCAN+U can choose the wrong magnetic order, or give one to a crystal that really has none.", "A U can give moments to a compound with one d electron that really has none, as it does the metal SrVO₃, and VO₂, whose ions really pair."], "caution": "The crystal's structure or ground state is in some doubt; see the notes after the results.", "values": {"conductivity_W_per_m_K": 2.6, "conductivity_by_axis_W_per_m_K": {"a": 3.2, "b": 2.3, "c": 2.2}, "principal_conductivities_W_per_m_K": [2.0, 2.7, 3.2], "isotopically_pure_conductivity_W_per_m_K": 2.7, "conductivity_in_100_nm_grains_W_per_m_K": 2.2, "conductivity_by_axis_within_one_100_nm_grain_W_per_m_K": {"a": 2.8, "b": 1.9, "c": 1.8}, "frequency_below_which_heat_is_carried_in_100_nm_grains_cm-1": {"50%": 76, "90%": 519}, "percent_of_heat_by_the_lowest_three_branches_in_100_nm_grains": 57, "lattice_thermal_diffusivity_mm2_per_s": 1.2, "isochoric_heat_capacity_MJ_per_m3_K": 2.22, "heat_carriers": {"median_free_path_nm": 8.3, "median_speed_km_per_s": 2.6, "median_lifetime_ps": 3.0, "percent_of_heat_capacity_that_carries_half_the_heat": 1.6}, "frequency_below_which_heat_is_carried_cm-1": {"50%": 63, "90%": 497}, "percent_of_heat_by_frequency_cm-1": {"0 to 100": 67, "100 to 200": 11, "200 to 300": 6, "300 to 400": 4, "400 to 500": 2, "500 to 600": 5, "600 to 700": 2, "over 700": 3}, "percent_of_heat_by_branch": {"1": 21, "2": 23, "3": 21, "4": 3, "5": 3, "6": 2, "7 to 30": 27}, "modes_that_carry_the_most_heat": [{"branch": 3, "at": "q = (0, 1/9, 0)", "equivalent_wavevectors": 2, "frequency_cm-1": 44, "speed_km_per_s": 5.9, "lifetime_ps": 15, "percent_of_heat": 2.8}, {"branch": 3, "at": "q = (0, 0, 1/9)", "equivalent_wavevectors": 2, "frequency_cm-1": 37, "speed_km_per_s": 5.4, "lifetime_ps": 16, "percent_of_heat": 2.3}, {"branch": 2, "at": "q = (1/11, 1/9, −1/9)", "equivalent_wavevectors": 2, "frequency_cm-1": 29, "speed_km_per_s": 3.5, "lifetime_ps": 39, "percent_of_heat": 2.2}, {"branch": 3, "at": "q = (1/11, 0, −1/9)", "equivalent_wavevectors": 2, "frequency_cm-1": 46, "speed_km_per_s": 5.3, "lifetime_ps": 13, "percent_of_heat": 1.7}, {"branch": 1, "at": "q = (0, 0, 1/9)", "equivalent_wavevectors": 2, "frequency_cm-1": 16, "speed_km_per_s": 2.4, "lifetime_ps": 56, "percent_of_heat": 1.7}, {"branch": 3, "at": "q = (1/11, 0, 0)", "equivalent_wavevectors": 2, "frequency_cm-1": 34, "speed_km_per_s": 5.5, "lifetime_ps": 12, "percent_of_heat": 1.5}, {"branch": 2, "at": "q = (0, 1/9, −1/9)", "equivalent_wavevectors": 2, "frequency_cm-1": 25, "speed_km_per_s": 4.4, "lifetime_ps": 13, "percent_of_heat": 1.3}, {"branch": 2, "at": "q = (1/11, 0, −1/9)", "equivalent_wavevectors": 2, "frequency_cm-1": 27, "speed_km_per_s": 3.4, "lifetime_ps": 21, "percent_of_heat": 1.2}], "heat_capacity_weighted_anharmonic_linewidth_percent_of_frequency": 3.7, "cubic_forces_at_classical_thermal_displacements_percent_of_harmonic": 15, "four_phonon_percent_of_heat_carrying_phonons_scattering": 12, "tunnelling_percent_of_conductivity": 12}, "structure": {"cell": {"a": 5.158, "b": 5.398, "c": 5.732, "alpha": 112.85, "beta": 99.1, "gamma": 91.74}, "sites": [["Sr", "2i", 0.2283, 0.331, 0.1823], ["V", "2i", 0.2568, 0.9654, 0.5841], ["O", "2i", 0.0071, 0.7716, 0.2935], ["O", "2i", 0.2575, 0.8563, 0.8266], ["O", "2i", 0.4653, 0.2469, 0.5717]], "relaxed_in": "r²SCAN+U (U = 1 eV on V)", "starting_structure": "a calculated one from the Alexandria database"}, "ground_state": {"method": "r²SCAN+U", "program": "dft", "energy_above_hull_meV_per_atom": 80, "magnetic_order": "antiferromagnetic"}, "notes_on_the_results": {"notes": ["The direction of the lowest principal value lies 30° from c.", "The conductivity would be 14% higher without four-phonon scattering, and 1% lower in the relaxation-time approximation.", "Our own correction for the longest sound waves, which phono3py's mesh samples poorly, gives 11% of the conductivity.", "The grains' walls are taken to scatter every phonon. The conductivity in grains includes 0.32 W/(m K) of tunnelling, which was calculated again with the walls' scattering added to the modes' widths. The values by axis within one grain include tunnelling.", "Tunnelling isn't calculated again for the mean values without four-phonon scattering and with one isotope of each element, but is held at 0.32 W/(m K).", "By the fitted force constants, the lowest optical mode at Γ is 95 cm⁻¹, with 90% of its kinetic energy on Sr; and the lowest mode of the waves that double the cell, at q = (1/2, 0, 1/2), is 45 cm⁻¹, with 68% of its kinetic energy on Sr and 25% on O (13% on O2). A mode can be low because its atoms are heavy, so these shares needn't show which atom is held most loosely.", "A separate calculation of its harmonic spectrum, by frozen waves, found no imaginary mode at its own wavevectors.", "The remaining notes are on the crystal's structure and ground state.", "The crystal lies 80 meV per atom above another structure of this formula, one built by analogy with a form of CaVO₃, in space group Cmmm.", "Another structure of this formula, a measured one (COD 1512117) in space group Pm-3m, lies 68 meV per atom below the crystal.", "Against the structure on which the magnetic orders were first compared, the lowest one's relaxation strains the crystal by up to 1.4% and shifts atoms by up to 0.05 Å."]}, "run_times": {"this_property": ["Drawing of randomly displaced supercells: 2 s on 4 vCPUs (AMD EPYC).", "r²SCAN+U single point, 74 runs (spin-polarised): from 18 s (60 atoms, 2×2×2 k-mesh) to 3.8 min (100 atoms, 12 k-points) on 16 vCPUs, summing to 94 min.", "PBEsol+U single point, 4 runs (20 atoms, spin-polarised): from 5 s (18 k-points, light settings) to 12 s (40 k-points) on 4 vCPUs (AMD EPYC), summing to 31 s.", "PBEsol+U single point (20 atoms, 144 k-points, spin-polarised): 21 s on 16 vCPUs (Intel Xeon).", "PBEsol+U search for the lowest filling of the orbitals, 2 runs (20 atoms, 12 k-points, spin-polarised, light settings): 6 to 11 s each on 4 vCPUs (AMD EPYC).", "PBEsol+U relaxation (20 atoms, 40 k-points, spin-polarised, 7 steps): 10 s on 16 vCPUs (AMD EPYC).", "PBEsol+U single point with band energies, 3 runs (20 atoms, 144 k-points, spin-polarised): from 11 s (bands at 15 k-points) to 48 s (bands at 136 k-points) on 16 vCPUs, summing to 84 s.", "PBEsol+U DFPT permittivity and Born charges with their ground state (20 atoms, 75 k-points, further k-points of its own for the field's response, spin-polarised): 41 s on 16 vCPUs (AMD EPYC).", "phono3py and FourPhonon, phonon Boltzmann transport with three-phonon scattering and randomly sampled four-phonon processes, after a fit of force constants to given forces (10 atoms, 891 three-phonon q-points): 8.0 min on 16 vCPUs (AMD EPYC).", "Together these used 28 vCPU-hours."]}}